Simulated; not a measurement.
{"formula": "SiTe", "space_group": "Cm", "property": "band gap", "method": {"name": "HSE06, without phonons or spin–orbit coupling, but for the values that name the coupling", "program": "dft", "known_error": "In our tests on 27 semiconductors to which it gave under 1 eV, HSE06 missed the measured gap by 0.2 eV on average."}, "notes": ["HSE06's band edges were sought on its k-mesh, at points where the ground state's bands lie at or near their edges, and where its own levels pointed to a narrower gap. So a place that symmetry doesn't fix is usually taken from those bands, and is only rough.", "The change that spin–orbit coupling makes to the gap is from HSE06 made self-consistent with it.", "In our tests on 16 gaps under 4 eV, HSE06 with the coupling was 0.2 eV narrower than measured on average, and it can be 1 eV narrower in an ionic crystal.", "Coordinates of k are in the reciprocal axes of the conventional cell."], "caution": "The crystal's structure or ground state is in some doubt; see the notes after the results.", "structure": {"cell": {"a": 4.872, "b": 13.994, "c": 4.088, "beta": 118.09}, "sites": [["Si", "2a", 0, 0, 0], ["Si", "2a", 0.2804, 0, 0.6528], ["Te", "4b", 0.1362, 0.3577, 0.7643]], "relaxed_in": "r²SCAN+rVV10", "starting_structure": "a calculated one from the Alexandria database"}, "values": {"band_gap_eV": 0.99, "gap_type": "indirect", "valence_top_at": "near k = (0.51, 0.06, −0.1)", "conduction_bottom_at": "near k = (0.23, 0.97, 0)", "least_direct_gap_eV": 1.27, "least_direct_gap_at": "near k = (0.38, 0.53, −0.01)", "band_gap_with_spin_orbit_eV": 0.93, "least_direct_gap_with_spin_orbit_eV": 1.19}, "measured": ["Measured on SiTe (amorphous): optical gap 1.24 eV (mobility edge to mobility edge transition, pump-probe reflectivity)."], "ground_state": {"method": "r²SCAN+rVV10", "program": "dft", "energy_above_hull_meV_per_atom": 113, "band_gap_eV": 0.64, "band_gap_with_spin_orbit_eV": 0.6, "magnetic_order": "none"}, "notes_on_the_results": {"notes": ["The remaining notes are on the crystal's structure and ground state.", "Another structure of this formula, one from Alexandria in space group Cmc2_1, lies 55 meV per atom below the crystal."]}, "run_times": {"this_property": ["HSE06 single point with band energies, 2 runs (4 atoms): 8 s (32 k-points, bands at 3 k-points) and 13 s (120 k-points, bands at 7 k-points) on 16 vCPUs (AMD EPYC).", "HSE06+SOC single point with band energies (4 atoms, 32 k-points, bands at 3 k-points): 32 s on 16 vCPUs (AMD EPYC).", "Together these used 14 vCPU-minutes."]}}